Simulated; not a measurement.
{"formula": "Pr2CoTiO6", "space_group": "P2_1/c", "property": "band gap and magnetic moments under pressure", "method": {"name": "r²SCAN+U (U = 2.3 eV on Co and 1.4 eV on Ti), from cells of slightly less and more volume with the shape and atoms relaxed, at 0 K", "program": "our DFT code", "known_error": "In our tests of r²SCAN on nine mostly stiff crystals without moments, the gap's dE/d ln V was on average 1.0 eV from the measured one and its dE/dP 7 meV per GPa, though a soft crystal's error per GPa can be many times that, and those tests say nothing of a magnet's slopes; none of those tests used our PAW files with 4f in the core."}, "notes": ["With 4f held in the core, the band edges are those of the other electrons, and the real crystal may have a 4f level between them.", "The remaining notes are on the crystal's structure and ground state.", "Pr is calculated as trivalent, with its 4f electrons held in the core, so their moment and levels are left out. Its PAW file is pslibrary's, regenerated with an added f projector that was set by agreement with VASP.", "Pr's filled 4f level can really lie above the anions' bands, and narrow the gap greatly.", "In our tests on oxides, the gap in r²SCAN with a U missed measured ones by 0.5 eV on average, and was about as often too wide as too narrow.", "r²SCAN+U can choose the wrong magnetic order, or give one to a crystal that really has none."], "values": {"gap_slope_with_pressure_meV_per_GPa": -14.0, "gap_slope_with_log_volume_eV": 2.38, "least_direct_gap_slope_with_log_volume_eV": 2.63, "log_moment_slope_with_log_volume": 0.02, "hydrostatic_bulk_modulus_GPa": 170}, "structure": {"cell": {"a": 5.504, "b": 5.671, "c": 9.573, "beta": 125.03}, "sites": [["Pr", "4e", 0.2369, 0.0529, 0.7493], ["Co", "2a", 0, 0, 0], ["Ti", "2d", 0.5, 0, 0.5], ["O", "4e", 0.1707, 0.1983, 0.4555], ["O", "4e", 0.2554, 0.7163, 0.4516], ["O", "4e", 0.3459, 0.0251, 0.2583]], "relaxed_in": "r²SCAN+U (U = 2.3 eV on Co and 1.4 eV on Ti)", "starting_structure": "a calculated one from the Open Quantum Materials Database"}, "ground_state": {"method": "r²SCAN+U", "program": "our DFT code", "energy_above_hull_meV_per_atom": 0, "band_gap_eV": 2.93, "magnetic_order_without_4f_moments": "antiferromagnetic"}, "notes_on_the_results": {"notes": ["With 2% less and more volume (steps of 0.02 in ln V), and the shape and atoms relaxed, in the same magnetic order, the pressure changes by +3.55 and −3.26 GPa, which is a bulk modulus of 170 GPa. Each 1% of volume changes a by 0.26%, b by 0.43% and c by 0.29%, and the angles too.", "The r²SCAN+U gap changes by −49 meV when squeezed and by +47 meV when stretched, so dE/d ln V is 2.38 eV and dE/dP is −14.0 meV per GPa.", "The least direct gap changes by −54 meV when squeezed and by +51 meV when stretched, so its dE/d ln V is 2.63 eV and its dE/dP is −15.4 meV per GPa.", "The integral of the spin density's size, which is 0.30 μB per atom, changes by −0.05% when squeezed and by +0.04% when stretched, so d ln m/d ln V is 0.02."]}, "run_times": {"this_property": ["Our DFT code, r²SCAN+U relaxation in a fixed cell, 7 runs (40 atoms, 80 k-points, spin-polarised): from 89 s (2 steps) to 3.1 min (4 steps) on 16 vCPUs (AMD EPYC), summing to 16 min.", "Our DFT code, r²SCAN+U single point with band energies, 3 runs (40 atoms, 80 k-points, spin-polarised): from 74 s (bands at 38 k-points) to 1.7 min (bands at 74 k-points) on 16 vCPUs (AMD EPYC), summing to 4.2 min.", "Together these used 5.4 vCPU-hours."]}}